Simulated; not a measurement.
{"formula": "YAsO4", "space_group": "I4_1/amd", "property": "electronic permittivity and Born charges", "method": {"name": "HSE06 perturbation theory, with the ions held, on the structure from r²SCAN", "program": "dft", "known_error": "In our tests of HSE06 on 19 crystals without moments, the electronic permittivity was typically 2% from the measured one, and at worst 35% too low."}, "notes": ["The indices and the reflectance, at normal incidence, hold well below the gap and above the vibrations, and the polarisability is by Clausius and Mossotti's relation. A single permittivity is a mean over directions, and the single index and the reflectance follow from the mean electronic permittivity. The principal indices are listed lowest first, and the birefringence is their spread.", "Tensors have x along a and y in the plane of a and b, and a Born tensor is that of the atom at its site's listed position, with a row for each direction of the field.", "The structure's stability wasn't tested in HSE06.", "The remaining notes are on the crystal's structure and ground state.", "The gap in r²SCAN is typically 20 to 30% too narrow, by our tests."], "values": {"electronic_permittivity": 3.2, "refractive_index": 1.79, "principal_refractive_indices": [1.751, 1.751, 1.862], "birefringence": 0.11, "reflectance_below_the_gap": 0.08, "electronic_polarisability_Å3_per_formula_unit": 7.94, "electronic_permittivity_tensor": [[3.07, 0, 0], [0, 3.07, 0], [0, 0, 3.47]], "born_charges_e": [{"site": "Y", "mean": 4.01, "tensor": [[3.92, 0, 0], [0, 3.92, 0], [0, 0, 4.18]]}, {"site": "As", "mean": 3.6, "tensor": [[3.33, 0, 0], [0, 3.33, 0], [0, 0, 4.13]]}, {"site": "O", "mean": -1.9, "tensor": [[-1.09, 0, 0], [0, -2.54, -0.49], [0, -0.41, -2.08]]}]}, "structure": {"origin_choice": 2, "cell": {"a": 7.066, "c": 6.298}, "sites": [["Y", "4a", 0, 0.75, 0.125], ["As", "4b", 0, 0.25, 0.375], ["O", "16h", 0, 0.0686, 0.2009]], "relaxed_in": "r²SCAN", "starting_structure": "a calculated one from the Materials Project"}, "ground_state": {"method": "r²SCAN", "program": "dft", "energy_above_hull_meV_per_atom": 0, "magnetic_order": "none"}, "run_times": {"this_property": ["HSE06 single point (12 atoms, 3×3×3 k-mesh): 10 s on 16 vCPUs (AMD EPYC).", "HSE06 DFPT permittivity and Born charges with their ground state (12 atoms, 3×3×3 k-mesh): 51 s on 16 vCPUs (AMD EPYC).", "Together these used 16 vCPU-minutes."]}}